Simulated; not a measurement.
{"formula": "K3Ta2AsSe11", "space_group": "Cc", "property": "band gap", "method": {"name": "HSE06, without phonons or spin–orbit coupling, but for the values that name the coupling", "program": "dft", "known_error": "In our tests on 150 semiconductors to which it gave 1 to 4 eV, HSE06 missed the measured gap by 0.3 eV on average, and was up to about 1 eV too narrow in ionic ones."}, "notes": ["HSE06's band edges were sought on its k-mesh, at points where the ground state's bands lie at or near their edges, and where its own levels pointed to a narrower gap. So a place that symmetry doesn't fix is usually taken from those bands, and is only rough.", "The change that spin–orbit coupling makes to the gap is from HSE06 made self-consistent with it.", "Coordinates of k are in the reciprocal axes of the conventional cell."], "structure": {"cell": {"a": 14.902, "b": 12.882, "c": 9.946, "beta": 100.61}, "sites": [["K", "4a", 0, 0.0674, 0], ["K", "4a", 0.1174, 0.417, 0.7547], ["K", "4a", 0.2431, 0.0751, 0.6626], ["Ta", "4a", 0.1988, 0.2286, 0.2728], ["Ta", "4a", 0.3832, 0.2921, 0.0878], ["As", "4a", 0.4604, 0.1495, 0.8173], ["Se", "4a", 0.0372, 0.1703, 0.6742], ["Se", "4a", 0.087, 0.3117, 0.0724], ["Se", "4a", 0.1174, 0.3497, 0.4268], ["Se", "4a", 0.1271, 0.076, 0.3299], ["Se", "4a", 0.2031, 0.2019, 0.0127], ["Se", "4a", 0.2986, 0.4656, 0.0264], ["Se", "4a", 0.3078, 0.4062, 0.2521], ["Se", "4a", 0.332, 0.248, 0.4838], ["Se", "4a", 0.3683, 0.1554, 0.2945], ["Se", "4a", 0.3915, 0.3159, 0.8284], ["Se", "4a", 0.395, 0.0922, 0.0123]], "relaxed_in": "r²SCAN+rVV10", "starting_structure": "a measured one from the Crystallography Open Database"}, "values": {"band_gap_eV": 1.97, "gap_type": "indirect", "valence_top_at": "near k = (0.44, 0, 0.27)", "conduction_bottom_at": "near k = (0.85, 0, −0.58)", "least_direct_gap_eV": 2.02, "least_direct_gap_at": "near k = (0.73, 0.07, −0.58)", "band_gap_with_spin_orbit_eV": 1.93, "least_direct_gap_with_spin_orbit_eV": 1.97}, "ground_state": {"method": "r²SCAN+rVV10", "program": "dft", "energy_above_hull_meV_per_atom": 0, "band_gap_eV": 1.45, "band_gap_with_spin_orbit_eV": 1.41, "magnetic_order": "none"}, "notes_on_the_results": {"notes": ["At their nearest, the two edges' k-points lie 0.21 Å⁻¹ apart."]}, "run_times": {"this_property": ["HSE06 single point with band energies (34 atoms, 9 k-points, bands at 8 k-points): 2.4 min on 32 vCPUs (AMD EPYC).", "HSE06 single point with band energies (34 atoms, 4 k-points, bands at 4 k-points): 34 s on 32 vCPUs (AMD EPYC).", "HSE06+SOC single point with band energies (34 atoms, 4 k-points, bands at 4 k-points): 17 min on 32 vCPUs (AMD EPYC).", "Together these used 11 vCPU-hours."]}}